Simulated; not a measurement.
{"formula": "K2ZrAs2O6", "space_group": "P-3m1", "property": "effective masses", "method": {"name": "r²SCAN without spin–orbit coupling or phonons, as the bare bands' conductivity masses, averaged over each edge's carriers at 300 K", "program": "The DFT code and BoltzTraP2 26.3.1", "known_error": "In our tests against HSE06 with spin–orbit coupling, r²SCAN's mean masses were 8% off for the electrons of 12 semiconductors and 13% off for the holes of nine, which were mostly too light."}, "notes": ["A carrier's mass is the harmonic mean over directions.", "The distance to the next band is the least at one k-point, among the states within 0.1 eV of the edge.", "The remaining notes are on the crystal's structure and ground state.", "The gap in r²SCAN is typically 20 to 30% too narrow, by our tests."], "values": {"electron_mass_mₑ": 0.89, "electron_masses_by_direction_mₑ": {"in the ab plane": 0.88, "along c": 0.9}, "electron_density_of_states_mass_mₑ": 2.6, "effective_density_of_conduction_states_at_300_K_per_cm3": 1.1e+20, "conduction_bottom_at": "M", "distance_to_the_next_conduction_band_eV": 0.48, "hole_mass_mₑ": 1.6, "hole_masses_by_direction_mₑ": {"in the ab plane": 1.5, "along c": 1.9}, "hole_density_of_states_mass_mₑ": 1.6, "effective_density_of_valence_states_at_300_K_per_cm3": 5e+19, "valence_top_at": "Γ", "distance_to_the_next_valence_band_eV": 0.76}, "structure": {"cell": {"a": 5.7, "c": 6.926}, "sites": [["K", "2d", "1/3", "2/3", 0.1905], ["Zr", "1a", 0, 0, 0], ["As", "2d", "1/3", "2/3", 0.7113], ["O", "6i", 0.1762, 0.8238, 0.8322]], "relaxed_in": "r²SCAN", "starting_structure": "a calculated one from the Alexandria database"}, "ground_state": {"method": "r²SCAN", "program": "dft", "energy_above_hull_meV_per_atom": 21, "magnetic_order": "none"}, "notes_on_the_results": {"notes": ["The remaining notes are on the crystal's structure and ground state.", "The crystal's relaxation began in space group C2/m with 11 atoms in the primitive cell, and ended within 0.03 Å of the higher symmetry of space group P-3m1."]}, "run_times": {"this_property": ["r²SCAN single point with band energies (11 atoms, 48 k-points, bands at 82 k-points): 12 s on 4 vCPUs (Intel Xeon).", "r²SCAN single point with band energies, 4 runs (11 atoms, 48 k-points): from 11 s to 15 s (both of those: bands at 320 k-points) on 16 vCPUs (Intel Xeon), summing to 52 s.", "BoltzTraP2, band interpolation and Boltzmann transport (11 atoms, 3 bands, 609 irreducible k-points): 10 s on 4 vCPUs (AMD EPYC).", "Together these used 15 vCPU-minutes."]}}